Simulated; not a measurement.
{"formula": "CeZn", "space_group": "Pm-3m", "property": "Bader charges", "method": {"name": "r²SCAN, with Bader's analysis of the density", "program": "our DFT code", "known_error": "In our tests on over 100 crystals, our DFT code's and VASP's mean charges of an element differed by 0.01 e in the median, and by about 0.3 e at most, in perchlorates, where our DFT code's match a calculation with all the electrons."}, "notes": ["A Bader charge is not an oxidation state: in a salt it's usually smaller, and in an alloy it also counts how the atoms share the space.", "Our own script averages the atoms' charges, and gives any maximum of the density on a bond between two like atoms of a non-metal or metalloid to those atoms.", "Electrons between the atoms, as in an electride, count as an atom's unless the density has a maximum there.", "The remaining notes are on the crystal's structure and ground state.", "A real form can lie above another if it is made at high pressure or temperature. DFT can also misrank two forms, as r²SCAN puts rutile above anatase, and hcp Co above bcc.", "r²SCAN leaves the 4f electron of trivalent Ce at the Fermi level, which can make an insulator a metal. A partly filled 4f shell has several states in r²SCAN, and a calculation can end in one that is up to 0.1 eV per atom above the lowest.", "r²SCAN can give a metal moments that are too large, or that the real one lacks, and can choose the wrong order."], "caution": "The crystal's structure or ground state is in some doubt; see the notes after the results.", "structure": {"cell": {"a": 3.679}, "sites": [["Ce", "1a", 0, 0, 0], ["Zn", "1b", 0.5, 0.5, 0.5]], "relaxed_in": "r²SCAN", "starting_structure": "a measured one from the Crystallography Open Database"}, "values": {"mean_charges_e": {"Ce": 1.06, "Zn": -1.06}, "mean_basin_volumes_Å3": {"Ce": 24.4, "Zn": 25.3}}, "ground_state": {"method": "r²SCAN", "program": "our DFT code", "energy_above_hull_meV_per_atom": 25, "magnetic_order": "antiferromagnetic"}, "notes_on_the_results": {"notes": ["The remaining notes are on the crystal's structure and ground state.", "The crystal lies 25 meV per atom above another structure of this formula, one built by analogy in space group Pmma.", "In its magnetic order, a distortion strains the crystal by up to 2.8%, which is averaged out in the structure that is given."]}, "run_times": {"this_property": ["Our DFT code, r²SCAN single point with Bader charges (4 atoms, 2,028 k-points, spin-polarised): 91 s on 4 vCPUs (AMD EPYC)."]}}